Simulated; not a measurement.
{"material": "amorphous La₄₆Hf₃₇Zr₁₇ oxide", "nominal_atomic_percent": {"Hf": 13.36, "La": 16.61, "O": 63.9, "Zr": 6.14}, "how_its_cells_were_made": "The learned potential PET-MAD-S 1.6 cooled 6 melts of about 97 atoms (starting temperature 3900 to 4500 K) at 86 to 99 K/ps, with its pressure corrected to DFT's, to 45% of their starting temperature, and then to 300 K in a few ps. VASP, in r²SCAN+rVV10 without spin, then relaxed each glass's atoms and volume at 0 K. Springs kept the hot anions from pairing. So fast a quench leaves more disorder than a real glass has, and the composition may really crystallise or unmix.", "cell": "Number 2 of 6. One cell's values scatter about the glass's.", "atoms_in_the_cell": {"Hf": 13, "La": 16, "O": 62, "Zr": 6}, "structure": {"method": "A learned potential's quench, last relaxed in r²SCAN+rVV10 by our DFT code.", "cubic_cell_side_angstrom": 11.163, "positions_angstrom": {"Hf": [[2.26, 6.94, 3.12], [1.67, 3.5, 9.5], [4.55, 5.43, 7.98], [9.75, 0.33, 3.47], [6.32, 8.21, 9.55], [1.7, 5.31, 5.85], [7.67, 6.2, 5.58], [10.35, 7.96, 3.71], [2.08, 3.41, 2.53], [7.05, 10.46, 3.33], [1.83, 7.06, 8.87], [1.56, 10.92, 3.05], [4.75, 9.36, 1.38]], "La": [[3.8, 5.72, 0.38], [3.24, 1.2, 0.22], [7.37, 4.9, 10.31], [1.15, 8.89, 0.44], [7.31, 6.5, 2.14], [3.45, 9.87, 8.38], [4.77, 8.16, 5.68], [8.76, 9.37, 0.53], [6.68, 2.16, 1.31], [7.8, 10.29, 7.13], [4.88, 4.6, 4.4], [9.86, 7.53, 7.92], [10.31, 2.42, 0.62], [9.87, 3.76, 7.83], [10.0, 4.26, 4.02], [2.67, 2.02, 6.52]], "O": [[3.14, 6.47, 4.91], [5.07, 2.37, 5.43], [2.69, 9.32, 5.94], [0.59, 6.22, 4.16], [2.91, 10.29, 1.65], [7.92, 7.96, 6.43], [8.86, 5.63, 8.83], [11.11, 4.31, 10.32], [6.57, 8.88, 2.13], [8.18, 0.2, 1.82], [6.15, 6.67, 4.18], [5.7, 3.88, 8.68], [3.2, 5.1, 2.67], [2.76, 0.67, 4.42], [3.93, 7.69, 2.12], [2.08, 10.74, 10.15], [10.17, 7.67, 1.55], [10.69, 8.38, 5.63], [3.27, 2.36, 9.06], [5.48, 1.38, 10.55], [0.33, 1.81, 9.71], [7.15, 1.57, 7.39], [1.19, 8.73, 3.15], [1.55, 0.23, 7.42], [9.05, 5.05, 1.16], [1.08, 8.89, 8.22], [0.73, 6.22, 7.33], [9.41, 5.39, 6.24], [1.51, 3.66, 4.57], [8.93, 6.52, 3.89], [5.22, 9.46, 10.64], [5.68, 9.04, 7.8], [0.13, 7.07, 10.1], [0.19, 11.08, 4.64], [1.55, 1.52, 2.01], [4.45, 0.6, 7.55], [5.54, 10.3, 4.66], [6.7, 1.52, 3.6], [10.96, 10.82, 2.01], [5.95, 4.74, 1.19], [4.1, 2.53, 2.66], [2.78, 5.23, 9.32], [2.49, 3.5, 0.36], [5.34, 0.03, 2.1], [8.96, 9.42, 3.4], [5.43, 6.37, 9.6], [7.4, 7.37, 11.11], [8.24, 2.69, 10.83], [3.44, 4.43, 6.52], [8.08, 9.12, 9.22], [10.16, 10.43, 7.55], [0.29, 4.17, 1.96], [2.89, 7.88, 10.37], [8.25, 0.19, 4.94], [1.51, 6.53, 1.27], [9.35, 2.68, 5.8], [7.3, 4.16, 4.7], [1.05, 3.59, 7.52], [3.51, 7.2, 7.64], [9.59, 2.22, 2.92], [5.87, 5.91, 6.6], [10.55, 10.05, 10.5]], "Zr": [[10.84, 5.8, 0.58], [0.29, 11.05, 9.05], [5.45, 1.9, 8.64], [4.66, 1.04, 3.95], [7.44, 2.21, 5.43], [0.8, 9.82, 6.23]]}}, "density": {"method": "The volume that VASP's r²SCAN+rVV10 gave after the learned potential's quench.", "known_error": "It was 4% from the measured density (root mean square) in 45 oxide glasses and dense films.", "g_per_cm3": 7.26}, "thermal_conductivity": {"method": "Calculated by the harmonic theory of Allen and Feldman, in r²SCAN+rVV10 without spin, by our plane-wave PAW DFT code. That relaxed the cell's atoms again at its volume, to 0.003 eV/Å, and found its force constants by perturbation theory, at 500 eV and Γ. They were interpolated to 4×4×4 wavevectors, with the long-ranged forces of the Born charges. A mode's diffusivity sums its couplings to the others by the heat flux, and we gave that sum's delta function a Gaussian's standard deviation of 0.98 meV, which is four spacings of the lower half of the modes. The modes have Bose–Einstein statistics, and the structure is frozen at every temperature. Anharmonicity, the long free paths of sound waves, any electrons' heat and a film's interfaces are left out.", "known_error": "It usually reads low, and it failed its check on films. For about 55 bulk oxide glasses at room temperature, it gave a median 0.8 of the measured value, and 0.65 to 1.1 for eight in ten. About a quarter of those were measured as diffusivities, which we multiplied by our own heat capacities. For 19 oxide and nitride films the median was 0.8 too, but that range was 0.5 to 1.6, and it predicted the changes between one laboratory's films no better than assuming none. In–Zn and In–Ga–Zn oxides read 0.45 to 0.75, and no oxide of Hf or Zr could be checked. Other temperatures are nearly unchecked, and the cold values can be much lower still, as Si₃N₄'s was at 100 K.", "at_300_k_w_per_m_k": 0.787, "along_x_y_and_z_at_300_k_w_per_m_k": [0.786, 0.794, 0.782], "by_temperature_w_per_m_k": {"100 K": 0.416, "150 K": 0.563, "200 K": 0.667, "250 K": 0.738, "300 K": 0.787, "400 K": 0.846, "500 K": 0.878, "600 K": 0.897}}, "dielectric_response": {"method": "Perturbation theory in r²SCAN+rVV10 by our DFT code, on a shifted 2×2×2 mesh, with the ions' part from the harmonic modes at Γ. One soft mode can dominate that part in a cell.", "known_error": "These weren't themselves checked against measurements. In 356 oxide cells both constants were a median 2% above those of a method in VASP, whose static constant erred by about 25% against measured oxides. That one was 1.6 to 1.8 times too high for five of nine films with much La or Zr, and only 0.4 to 0.6 of the four highest measured constants, those of Nb₂O₅, SrTa₂O₆, LaLuO₃ and a bismuth borate.", "electronic_dielectric_constant": 4.37, "static_dielectric_constant": 24.5, "mean_born_charges_e": {"Hf": 4.99, "La": 4.2, "O": -2.61, "Zr": 4.96}}, "run_times": ["r²SCAN+rVV10 relaxation, perturbation theory with a field and Allen–Feldman sums in our DFT code (97 atoms): 644 s on 16 vCPUs (AMD EPYC)."]}